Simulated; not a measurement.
{"formula": "Y2NiP", "space_group": "P2_1/m", "property": "magnetic ground state among collinear orders", "method": {"name": "r²SCAN", "program": "dft", "known_error": "On metals of V to Ni other than oxides and halides in our tests, it told rightly whether a magnet has a net moment or is an antiferromagnet in 82 of 96, made strong magnets' net moments 14% too large on average, and gave moments to 13 of 22 that have no magnetic order. Its competing phases and elements may have used any of our builds. Put on one zero, their energies agreed within 0.13 meV per atom in nine of ten, but about one magnetic run in fifty ended in another state."}, "notes": ["The moments are spins alone, and a site's is that within a sphere whose radius is about 0.4 of its atom's shortest bond.", "A label such as Y1 counts that element's sites, in the structure's order."], "caution": "Some of these results are doubtful; see the notes after them.", "structure": {"cell": {"a": 5.596, "b": 3.904, "c": 7.998, "beta": 111.17}, "sites": [["Y", "2e", 0.2225, 0.25, 0.4147], ["Y", "2e", 0.2263, 0.25, 0.9458], ["Ni", "2e", 0.6136, 0.25, 0.7767], ["P", "2e", 0.6554, 0.25, 0.2917]], "relaxed_in": "r²SCAN", "starting_structure": "a calculated one from the Alexandria database"}, "values": {"magnetic_order": "antiferromagnetic", "kind_of_order_is_decided_in_this_method": true, "net_moment_μB_per_formula_unit": 0.0, "site_moments_μB": {"Y1": [0.1, -0.1], "Y2": [0.02, -0.02], "Ni": [0.09, -0.09], "P": [0.01, -0.01]}, "list_of_orders": [{"order": "the ground state's order (spins opposed in all of the Ni–Y1 pairs at 2.83 Å, all of the Y1–Y1 pairs at 3.78 Å and none of the Ni–Ni pairs at 4.56 Å)", "energy_meV_per_magnetic_atom": -2.0}, {"order": "parallel spins", "energy_meV_per_magnetic_atom": 0}, {"order": "spins opposed in all of the Ni–Y1 pairs at 2.83 Å, all of the Ni–Y2 pairs at 2.84 Å, none at 3.22 Å, all of the Y1–Y1 pairs at 3.78 Å and none of the Ni–Ni pairs at 4.56 Å", "energy_meV_per_magnetic_atom": 0.3}]}, "ground_state": {"method": "r²SCAN", "program": "dft", "energy_above_hull_meV_per_atom": 95}, "notes_on_the_results": {"notes": ["By their coarse meshes of k-points, the list's energies can be several meV off.", "Spins are opposed in all of the Ni–Y1 pairs at 2.83 Å and in all at 2.93 Å. Each spin is spread over several atoms or lies between them. The spin density's absolute value adds up to 0.76 μB per formula unit, and the moments within atomic spheres, without their signs, to 0.23. The state that counts as parallel spins has a net moment of 0.54 μB per formula unit, though part of that state's own spin density is opposed, so that its absolute value adds up to 0.72. DFT often gives a metal weak moments that the real one lacks, so this one's may not be real.", "This is the lowest state found from 17 collinear starts. The list's distances and energies, per magnetic atom, are from rougher runs with fewer k-points, on the structure relaxed from parallel spins. With the two compared states relaxed and with the full k-points, this state lies 4.6 meV per magnetic atom below parallel spins. The list leaves out the starts that lost their opposed spins, or that were compared only on other k-points, and some higher states. On the structure relaxed from parallel spins, this order lies 4.1 meV per magnetic atom below them with the full k-points, and 3.9 below them with a finer mesh. The atoms that count as magnetic here are half of the Y and all of the Ni."]}}